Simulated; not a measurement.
{"formula": "EuZnGeS4", "space_group": "Fddd", "property": "relaxed structure and ground state", "method": {"name": "RPBE", "program": "dft", "in_general": "The crystal is relaxed with density functional theory in a plane-wave PAW code, using RPBE, a GGA functional, with spin. DFT starts from a learned potential's guess (PET-MAD or PET-OMat) where that lies near the starting structure, and from the starting structure too where the guess goes far. A few collinear magnetic orders are tried wherever a moment survives, and the relaxation keeps the starting symmetry unless such an order lowers it. All this is at 0 K, for perfectly ordered crystals, without zero-point energy, spin–orbit coupling, a Hubbard U or long-range dispersion forces.", "caveats": ["The ground state's runs didn't search the filling of the open d or f shell, so a state of lower energy, perhaps with a gap, may have been missed.", "Its measured Zn–S and Ge–S bonds are about equally long, so Zn and Ge are probably mixed in the real crystal. Here they are ordered."]}, "notes": ["Eu's 4f electrons are in the valence. Functionals often place such levels poorly, and we haven't tested RPBE on them."], "structure": {"origin_choice": 2, "cell": {"a": 12.471, "b": 20.919, "c": 21.122}, "sites": [["Eu", "8a", 0.125, 0.125, 0.125], ["Eu", "8b", 0.125, 0.125, 0.625], ["Eu", "16g", 0.125, 0.125, 0.3679], ["Zn", "32h", 0.0894, 0.2946, 0.2473], ["Ge", "32h", 0.1293, 0.2607, 0.7523], ["S", "32h", 0.0082, -0.0003, 0.9131], ["S", "32h", 0.0048, 0.2502, 0.6693], ["S", "32h", 0.0125, 0.3451, 0.4996], ["S", "32h", 0.0199, 0.0778, 0.7509]], "relaxed_in": "RPBE", "starting_structure": "a measured one from the Crystallography Open Database", "before_relaxation": {"space_group": "Fddd", "origin_choice": 2, "cell": {"a": 12.234, "b": 20.398, "c": 20.682}, "sites": [["Eu", "8a", 0.125, 0.125, 0.125], ["Eu", "8b", 0.125, 0.125, 0.625], ["Eu", "16g", 0.125, 0.125, 0.3732], ["Zn", "32h", 0.0862, 0.3041, 0.2498], ["Ge", "32h", 0.1241, 0.2625, 0.7505], ["S", "32h", 0.0007, 0, 0.9167], ["S", "32h", 0.0013, 0.2503, 0.667], ["S", "32h", 0.0044, 0.345, 0.4991], ["S", "32h", 0.0149, 0.0794, 0.7512]]}}, "values": {"volume_Å3_per_atom": 24.6, "density_g_per_cm3": 4.03, "formation_energy_eV_per_atom": -0.902, "band_gap_eV": 0.0, "magnetic_order": "antiferromagnetic", "net_spin_moment_μB_per_formula_unit": 0.0, "largest_atomic_spin_moment_μB": 6.81}, "measured": ["Measured at 296 K: a = 12.234 Å, b = 20.398 Å and c = 20.682 Å (Chi et al., RSC Advances, 2017; COD 7227463). The relaxed volume is 6.8% larger. In the measured cell, the relaxed fractional coordinates put every atom within 0.21 Å of its measured place."], "notes_on_the_results": {"notes": ["Relaxed EuZnGeS₄: space group Fddd, 56 atoms in the primitive cell, 24.60 Å³ per atom, 4.03 g/cm³", "Neighbours: Eu1 has 8 S at 3.20 Å. Eu2 and Eu3 have 8 S at 3.07 to 3.26 Å. Zn has 4 S at 2.34 to 2.50 Å [ZnS₄, with angles of 95 to 129°]. Ge has 4 S at 2.22 to 2.36 Å [GeS₄ tetrahedron, angles 93 to 121°]. S1 has 2 Zn at 2.34 and 2.35 Å (77° apart) and 2 Eu at 3.07 and 3.20 Å. S2 has 2 Ge at 2.35 and 2.36 Å (87° apart) and 2 Eu at 3.16 and 3.26 Å. S3 and S4 have 1 Ge at 2.22 to 2.24 Å, 1 Zn at 2.36 to 2.50 Å (Ge–S–Zn 107 to 120°) and 2 Eu at 3.09 to 3.22 Å. The shortest Zn–Zn distance is 2.91 Å, Ge–Ge 3.26 Å, Zn–Ge 3.69 Å, Eu–Ge 3.91 Å and Eu–Zn 3.99 Å.", "DFT ends in this structure both from the starting structure and from a learned potential's guess.", "Formation energy: −0.902 eV per atom, from hcp Eu (space group P6_3/mmc, ferromagnetic in RPBE; RPBE puts this form 24 meV per atom lower than bcc Eu), hcp Zn (space group P6_3/mmc), Ge (space group Fd-3m) and orthorhombic S₈ (space group Fddd).", "Magnetism: undecided, since the lowest states are too close to rank with confidence. One has a net moment of 1.8 μB per formula unit, and the results here are for another, which is antiferromagnetic, with no net moment. Spins are opposed in all of the Eu1–Eu3 pairs at 5.13 Å and in none of the Eu2–Eu3 pairs at 5.43 Å. The pairs that S bridges at over 140° are Eu–S–Eu at 6.09 Å (143 to 153°), half opposed. The moments within atomic spheres, whose radii are about 0.4 of each atom's shortest bond and so grow with it, are Eu1 ±6.78, Eu2 ±6.81, Eu3 ±6.77 μB.", "This is the lowest state found from 46 collinear starts. On the structure relaxed from parallel spins, rougher runs with fewer k-points give the states these energies in meV per Eu, by the share of pairs that are opposed: this order (all of Eu1–Eu3 at 5.13 Å, none of Eu2–Eu3 at 5.43 Å, none of Eu1–Eu3 at 6.09 Å, all of Eu2–Eu3 at 6.09 Å and none of Eu3–Eu3 at 6.24 Å), −1.7; half of Eu1–Eu3 at 5.13 Å, half of Eu2–Eu3 at 5.43 Å, half of Eu1–Eu3 at 6.09 Å, half of Eu2–Eu3 at 6.09 Å and all of Eu3–Eu3 at 6.24 Å, −1.7; half of Eu1–Eu3 at 5.13 Å, half of Eu2–Eu3 at 5.43 Å, half of Eu1–Eu3 at 6.09 Å, half of Eu2–Eu3 at 6.09 Å and none of Eu3–Eu3 at 6.24 Å, −1.7; all of Eu1–Eu3 at 5.13 Å, all of Eu2–Eu3 at 5.43 Å, all of Eu1–Eu3 at 6.09 Å, all of Eu2–Eu3 at 6.09 Å and none of Eu3–Eu3 at 6.24 Å, −1.5; parallel, 0. With the full k-points, and relaxed only where that promised a gain, this state lies 1.7 meV per Eu below parallel spins. Relaxing this order promised next to no gain, so its structure is the one to which the parallel start relaxed. The list leaves out further states, from −1.6 up.", "Band gap (RPBE): none, or under 0.05 eV, as the valence and conduction bands touch or nearly do. The density of states at the Fermi level, averaged over about 0.1 eV, is 0.58 per eV per atom."]}, "run_times": {"this_calculation": ["The learned potential PET-OMat, first guess at the structure, which DFT may not use (56 atoms): 8 s on 4 vCPUs (Intel Xeon).", "RPBE single point, 55 runs (spin-polarised): from 22 s (56 atoms, 2×2×2 k-mesh) to 2.9 min (112 atoms, 18 k-points, light settings) on 16 vCPUs, summing to 64 min.", "RPBE relaxation, 2 runs (56 atoms, spin-polarised): 2.7 min (16 k-points, 6 steps) and 6.0 min (32 k-points, 8 steps) on 16 vCPUs (AMD EPYC).", "RPBE single point with band energies (56 atoms, 4×4×4 k-mesh, bands at 50 k-points, spin-polarised): 5.2 min on 16 vCPUs (AMD EPYC).", "Together these used 21 vCPU-hours."]}}